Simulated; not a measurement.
{"formula": "Ba2TmCu3O6", "space_group": "P4/mmm", "property": "altermagnetism and spin splitting", "method": {"name": "r²SCAN+U (U = 3 eV on Cu)", "program": "our DFT code", "known_error": "Its classing of a given order agreed with a second analysis for all 137 antiferromagnets in our tests, so it is as sure as the calculated order and structure."}, "notes": ["The class leaves out the moments of the 4f electrons that are held in the core, and so holds only while those have no order of their own.", "The remaining notes are on the crystal's structure and ground state.", "Tm is calculated as trivalent, with its 4f electrons held in the core, so their moment and levels are left out. Its PAW file is pslibrary's, regenerated with an added f projector that was set by agreement with VASP.", "Tm's empty 4f level may really lie below the conduction band, and narrow the gap.", "In our tests on ten oxides and oxychlorides of divalent Cu, the gap in r²SCAN with a U missed measured ones by 0.4 eV on average, and was from 1.0 too narrow to 0.4 too wide.", "r²SCAN+U can choose the wrong magnetic order, or give one to a crystal that really has none."], "values": {"is_altermagnet_without_4f_moments": false, "largest_spin_moment_within_a_sphere_without_4f_moments_μB": 0.59}, "structure": {"cell": {"a": 3.834, "c": 11.855}, "sites": [["Ba", "2g", 0, 0, 0.304], ["Tm", "1a", 0, 0, 0], ["Cu", "1d", 0.5, 0.5, 0.5], ["Cu", "2h", 0.5, 0.5, 0.1343], ["O", "2h", 0.5, 0.5, 0.3472], ["O", "4i", 0, 0.5, 0.1171]], "relaxed_in": "r²SCAN+U (U = 3 eV on Cu)", "starting_structure": "a calculated one from the Open Quantum Materials Database"}, "ground_state": {"method": "r²SCAN+U", "program": "our DFT code", "energy_above_hull_meV_per_atom": 0, "magnetic_order_without_4f_moments": "antiferromagnetic"}, "notes_on_the_results": {"notes": ["In the calculated order, spins are opposed in all of the Cu2–Cu2 pairs at 3.18 Å and in all at 3.83 Å. An element's sites are numbered as they come in the structure. The real crystal's pattern can be another.", "It isn't an altermagnet, since a translation takes one spin's atoms to the other's, which makes the two spins' bands the same at every k-point. None of the orders that were searched is one."]}}